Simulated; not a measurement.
{"formula": "CuGa", "space_group": "C2/m", "property": "plasma frequency and Fermi velocity", "method": {"name": "r²SCAN", "program": "The DFT code and BoltzTraP2 26.3.1", "known_error": "In our tests on 28 metals, its plasma frequencies missed the measured ones by 13% in the median and were mostly too high, most of all in the magnets Fe and FeSn, at 1.7 and 2.6 times the measured."}, "notes": ["BoltzTraP2 interpolated the bands from 2643 irreducible k-points. The sums over the Fermi surface are at 300 K, without spin–orbit coupling. The plasma frequency is Drude's, unscreened. All electrons are taken to have one mean free path λ, which isn't calculated. Correlations that make electrons heavier are left out."], "values": {"plasma_frequency_eV": 7.63, "rms_fermi_velocity_1e5_m_per_s": 12.5, "resistivity_times_mean_free_path_1e-16_ohm_m2": 10.9, "lowest_plasma_frequency_eV": 7.27, "highest_plasma_frequency_eV": 7.98, "resistivity_times_mean_free_path_along_best_axis_1e-16_ohm_m2": 10.2, "resistivity_times_mean_free_path_along_worst_axis_1e-16_ohm_m2": 11.4}, "structure": {"cell": {"a": 8.191, "b": 3.001, "c": 5.861, "beta": 128.96}, "sites": [["Cu", "4i", 0.1918, 0, 0.1154], ["Ga", "4i", 0.4356, 0, 0.6688]], "relaxed_in": "r²SCAN", "starting_structure": "a calculated one from the Alexandria database"}, "ground_state": {"method": "r²SCAN", "program": "dft", "energy_above_hull_meV_per_atom": 54, "magnetic_order": "none"}, "notes_on_the_results": {"notes": ["The plasma frequency is 7.98 eV at 16° from [101], 7.62 along b and 7.27 at 8° from [10−1], with a root mean square of 7.63. On their own k-mesh, these sums have 0.20 states per eV and atom at the Fermi level.", "The resistivity times λ is 10.2 × 10⁻¹⁶ Ω m² at 19° from the normal to the bc plane, 11.2 along b and 11.4 at 19° from c, with a harmonic mean of 10.9.", "The remaining notes are on the crystal's structure and ground state.", "The crystal lies 54 meV per atom above another structure of this formula, one from our own calculations in space group C2/m too but with its atoms arranged differently."]}, "run_times": {"this_property": ["r²SCAN single point with band energies, 3 runs (4 atoms, 756 k-points): from 14 s to 20 s (both of those: bands at 320 k-points) on 4 vCPUs, summing to 50 s.", "r²SCAN single point with band energies, 3 runs (4 atoms, 756 k-points): from 11 s (bands at 946 k-points) to 21 s (bands at 1,321 k-points) on 16 vCPUs (Intel Xeon), summing to 46 s.", "BoltzTraP2, band interpolation and Boltzmann transport, 3 runs (4 atoms, 4 bands): from 8 s (368 irreducible k-points) to 36 s (2,643 irreducible k-points) on 4 vCPUs (Intel Xeon), summing to 54 s.", "Together these used 19 vCPU-minutes."]}}